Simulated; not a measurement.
{"formula": "AgIn2Ga2", "space_group": "Ibam", "property": "orbital make-up of the electronic states", "method": {"name": "r²SCAN, with Löwdin's projections of the states", "program": "our DFT code", "known_error": "In our tests on 61 crystals, our DFT code and VASP agreed within 0.05 eV on a centre and 1 point on a share nine times in ten, but another choice of orbitals often changes a share by 10 to 60% of itself, and typically moves a centre by 0.1 eV, or by 0.3 for an early metal's d and 0.7 for a metal's p."}, "notes": ["Our DFT code projects the states on free atoms' orbitals, made orthogonal by Löwdin's method, and our own script averages over energy, so counts and shares are approximate.", "A shell's centre is the mean energy of the middle 80% of its filled states, over all its element's atoms, and its marks are the means around their 10% and 90% points. Its count includes its share of the bonds, so a formally empty shell has one too.", "Energies are from the Fermi level, and states are counted down to −12 eV, or −17 for In 5s, In 5p, Ga 4s and Ga 4p. A shell may have gaps between its marks, so its centre is a mean and needn't be a level. Weight in a distant band can pull a mark far out, and the centre too.", "Densities of states are of both spins, and are converged to about 5%, except beside narrow peaks and in dips. Those at the Fermi level are averaged over about 0.1 eV, so beside a steep edge they take in its tail.", "The rest of the states lies in shells that aren't named, such as most elements' outer s, or in no orbital, as between the atoms. Most metals' empty p shells aren't projected on, so their neighbours' counts and shares take in part of that weight.", "These states are calculated without spin–orbit coupling, which would split In 5p."], "structure": {"cell": {"a": 6.537, "b": 11.583, "c": 5.837}, "sites": [["Ag", "4a", 0, 0, 0.25], ["In", "8j", 0.1779, 0.3729, 0], ["Ga", "8j", 0.2542, 0.1366, 0]], "relaxed_in": "r²SCAN", "starting_structure": "a calculated one from the Alexandria database"}, "values": {"filled_shells": {"Ag 4d": {"electrons_per_atom": 9.7, "centre_eV": -5.57, "lower_mark_eV": -6.6, "upper_mark_eV": -4.5}, "In 5s": {"electrons_per_atom": 1.1, "centre_eV": -5.25, "lower_mark_eV": -8.9, "upper_mark_eV": -1.5}, "In 5p": {"electrons_per_atom": 1.8, "centre_eV": -3.54, "lower_mark_eV": -8.1, "upper_mark_eV": -0.5}, "Ga 4s": {"electrons_per_atom": 1.3, "centre_eV": -5.99, "lower_mark_eV": -9.0, "upper_mark_eV": -1.7}, "Ga 4p": {"electrons_per_atom": 2.1, "centre_eV": -3.12, "lower_mark_eV": -7.4, "upper_mark_eV": -0.5}}, "states_at_the_fermi_level_per_eV_per_atom": 0.34, "mean_states_per_eV_per_atom_in_ranges_from_the_fermi_level": {"−1.5 to 0 eV": 0.41, "−0.3 to 0 eV": 0.37, "0 to 0.3 eV": 0.36, "0 to 1.5 eV": 0.36}, "shares_at_the_fermi_level_percent": {"Ga 4p": 45, "In 5p": 34, "Ga 4s": 7, "In 5s": 7, "Ag 4d": 3, "the rest": 4}, "states_at_the_fermi_level_per_eV_per_atom_of_its_element": {"Ag 4d": 0.052, "In 5s": 0.055, "In 5p": 0.29, "Ga 4s": 0.06, "Ga 4p": 0.38}}, "ground_state": {"method": "r²SCAN", "program": "our DFT code", "energy_above_hull_meV_per_atom": 86, "magnetic_order": "none"}, "notes_on_the_results": {"notes": ["Within 1.5 eV of the Fermi level the density of states, per eV and atom and averaged over about 0.1 eV, is highest (0.47) at −1.00 eV. Within 1.5 eV of the Fermi level it is lowest (0.33) at +0.95 eV."]}, "run_times": {"this_property": ["Our DFT code, r²SCAN single point with density of states (10 atoms, 7×7×7 k-mesh, 13×13×13 k-mesh for the density of states): 35 s on 16 vCPUs (AMD EPYC)."]}}